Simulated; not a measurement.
{"formula": "Cu2CdGeTeS3", "space_group": "Cm", "property": "infrared spectrum", "method": {"name": "r²SCAN, from the harmonic vibrations at Γ and the Born charges", "program": "dft", "known_error": "In our tests of r²SCAN on 200 measured infrared and Raman lines of 41 crystals, half of the frequencies were within 1.6% and nine in ten within 7%, soft ones worst, but no intensity was compared with a measurement."}, "notes": ["By symmetry, the optical modes are 12A′ + 9A″, seen in both Raman and infrared spectra.", "Only a few kinds of bond are examined in naming a mode's motion, so it may also stretch others.", "The lines are at their harmonic, transverse frequencies. Stability away from Γ wasn't calculated. Intensities are areas, averaged over directions and for a mole of the formula as it's written. A relative one has the largest as 100. Brackets give the direction of the field that is absorbed. Only the main shares of the kinetic energy are given.", "The values leave out spin–orbit coupling.", "The remaining notes are on the crystal's structure and ground state.", "r²SCAN puts Cu's and Ag's filled d levels too high, so such a compound's gap is typically 0.6 to 1.1 eV too narrow, and can close."], "caution": "Some of these results are doubtful; see the notes after them.", "structure": {"cell": {"a": 8.033, "b": 7.992, "c": 6.672, "beta": 125.58}, "sites": [["Cu", "4b", 0, 0.2234, 0], ["Cd", "2a", 0.4881, 0, 0.4547], ["Ge", "2a", 0.9656, 0, 0.4669], ["Te", "2a", 0.3575, 0, 0.7596], ["S", "2a", 0.8784, 0, 0.7346], ["S", "4b", 0.3474, 0.2754, 0.2073]], "relaxed_in": "r²SCAN", "starting_structure": "a calculated one from the Open Quantum Materials Database"}, "values": {"infrared_active_lines": 21, "strongest_line_cm-1": 329, "its_intensity_km_per_mol": 331, "total_intensity_km_per_mol": 1714, "highest_polar_longitudinal_frequency_cm-1": 365, "lines": [{"frequency_cm-1": 55, "symmetry": "A′ (⊥ b)", "relative_intensity": 2, "raman_active": true, "kinetic_energy": "Cu 43%, Cd 30%"}, {"frequency_cm-1": 55, "symmetry": "A″ (∥ b)", "relative_intensity": 1, "raman_active": true, "kinetic_energy": "Cd 49%, Cu 23%, Te 16%"}, {"frequency_cm-1": 75, "symmetry": "A″ (∥ b)", "relative_intensity": 0, "raman_active": true, "kinetic_energy": "Cu 85%"}, {"frequency_cm-1": 76, "symmetry": "A′ (⊥ b)", "relative_intensity": 0, "raman_active": true, "kinetic_energy": "Cd 62%, Ge 16%"}, {"frequency_cm-1": 96, "symmetry": "A′ (⊥ b)", "relative_intensity": 0, "raman_active": true, "kinetic_energy": "Cu 53%, Te 19%, Ge 18%"}, {"frequency_cm-1": 101, "symmetry": "A″ (∥ b)", "relative_intensity": 1, "raman_active": true, "kinetic_energy": "Cu 68%, Ge 19%"}, {"frequency_cm-1": 134, "symmetry": "A′ (⊥ b)", "relative_intensity": 4, "raman_active": true, "kinetic_energy": "Cu 75%"}, {"frequency_cm-1": 149, "symmetry": "A′ (⊥ b)", "relative_intensity": 20, "raman_active": true, "kinetic_energy": "Cd 34%, Cu 28%, Te 25%"}, {"frequency_cm-1": 149, "symmetry": "A″ (∥ b)", "relative_intensity": 9, "raman_active": true, "kinetic_energy": "Cu 43%, Ge 26%, Cd 18%"}, {"frequency_cm-1": 163, "symmetry": "A″ (∥ b)", "relative_intensity": 3, "raman_active": true, "kinetic_energy": "Te 51%, Cu 39%"}, {"frequency_cm-1": 170, "symmetry": "A′ (⊥ b)", "relative_intensity": 6, "raman_active": true, "kinetic_energy": "Te 34%, Cu 27%, Ge 19%"}, {"frequency_cm-1": 224, "symmetry": "A′ (⊥ b)", "relative_intensity": 0, "raman_active": true, "kinetic_energy": "Ge 42%, Te 35%, S 20%"}, {"frequency_cm-1": 240, "symmetry": "A′ (⊥ b)", "relative_intensity": 51, "raman_active": true, "kinetic_energy": "S 73%, Cu 17%", "motion": "stretches Cu–S"}, {"frequency_cm-1": 243, "symmetry": "A″ (∥ b)", "relative_intensity": 91, "raman_active": true, "kinetic_energy": "S 85%"}, {"frequency_cm-1": 258, "symmetry": "A″ (∥ b)", "relative_intensity": 0, "raman_active": true, "kinetic_energy": "S 93%", "motion": "stretches Cu–S"}, {"frequency_cm-1": 269, "symmetry": "A′ (⊥ b)", "relative_intensity": 55, "raman_active": true, "kinetic_energy": "S 83%"}, {"frequency_cm-1": 278, "symmetry": "A″ (∥ b)", "relative_intensity": 3, "raman_active": true, "kinetic_energy": "S 90%", "motion": "stretches Cu–S"}, {"frequency_cm-1": 279, "symmetry": "A′ (⊥ b)", "relative_intensity": 48, "raman_active": true, "kinetic_energy": "S 89%"}, {"frequency_cm-1": 322, "symmetry": "A′ (⊥ b)", "relative_intensity": 34, "raman_active": true, "kinetic_energy": "S 85%", "motion": "stretches Ge–S"}, {"frequency_cm-1": 329, "symmetry": "A″ (∥ b)", "relative_intensity": 100, "raman_active": true, "kinetic_energy": "S 74%, Ge 26%", "motion": "stretches Ge–S"}, {"frequency_cm-1": 352, "symmetry": "A′ (⊥ b)", "relative_intensity": 87, "raman_active": true, "kinetic_energy": "S 73%, Ge 27%", "motion": "stretches Ge–S"}]}, "ground_state": {"method": "r²SCAN", "program": "dft", "energy_above_hull_meV_per_atom": 41, "magnetic_order": "none"}, "notes_on_the_results": {"notes": ["The second strongest line, at 243 cm⁻¹, is 91% as strong as the strongest, so a small error could make them change places.", "The Born charges, as means over directions and each element's atoms, are 0.83 for Cu, 2.41 for Cd, 2.80 for Ge, −1.07 for Te and −1.93 for S. A line's dipole needn't follow from the mean Born charges, since their principal values run from −1.65 to −0.49 for Te and from −2.80 to −1.12 for S."]}, "run_times": {"this_property": ["r²SCAN DFPT Γ-point phonons, permittivity and Born charges with their ground state (8 atoms, 245 k-points, further k-points of its own for the field's response): 3.0 min on 16 vCPUs (AMD EPYC)."]}}